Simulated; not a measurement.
{"material": "amorphous SiO₂/largely crystalline HfO₂ with an oxide layer of 75% Mg and 25% Ba", "family": "dipole layers between amorphous silica and largely crystalline hafnia", "design": {"dopant": "Mg", "codopant": "Ba", "share": 25}, "added_cations_1e14_per_cm2": {"Ba": 1.81, "Mg": 5.44}, "method": "Learned potentials made this structure. NEP89 quenched the two films, and PET-MAD relaxed them, and then, with every mass set to 25 u, melted the middle of the stack at 5000 K, held it at 3200 K for 4.5 ps, cooled it to 1400 K in 9 ps and then to 100 K, and relaxed it. r²SCAN at 500 eV (PAW, Γ point, dipole correction) then relaxed it for up to 12 steps, towards 0.12 eV/Å. Atoms tagged 0 stayed where the potentials put them, and those tagged 2 moved as one body. The undoped stacks' and crystalline oxides' values were calculated beforehand in the DFT code, with the same PAW files. A threshold shift is the vacuum step of a blank, which is the same stack with a layer of HfO₂, less this stack's.", "check_against_measurements": "This method missed its check: for six elements, differences between mean shifts were 0.32 V off, where 0.25 was allowed and predicting no change gives 0.44. That supports a large change's direction, and not its size. The other quantities are unchecked. No measured shift was compared for Ba.", "limits": "There is no silicon channel, gate metal or fixed charge, and the layer was put at the interface by hand. The potentials have no explicit long-range electrostatics. PET-MAD's energies favour large dipoles more than r²SCAN's do, so it probably exaggerates differences between layers. The slab's free faces can set its gap. The melt's height is fixed by an assumed volume for each oxide, which the added thickness mostly repeats.", "note": "This is one small glass. Its step scatters from glass to glass by 0.6 to 1.2 V, depending on the layer, so only the mean of many is a prediction. A state's shares are as the DFT code divides it among the atoms, and another division would give other shares.", "zero_of_the_shifts": "The blank only adds HfO₂ to HfO₂, which should shift nothing, yet its vacuum step lies 0.26 ± 0.05 V from that of the stack with no layer, for an unknown cause. So the zero of these shifts is unsure by about that much, and those from the blank were mostly more negative than the measured ones.", "threshold_shift_of_all_cells_V": {"mean": -0.705, "standard_error": 0.079, "cells": 128, "mean_from_the_stack_with_no_layer": -0.441}, "r2SCAN": {"vacuum_step_hafnia_less_silica_eV": -1.093, "slab_gap_eV": 4.173, "highest_filled_state_shares": {"O": 0.95, "Si": 0.03, "Hf": 0.0, "Mg": 0.02, "Ba": 0.0}, "lowest_empty_state_shares": {"O": 0.4, "Si": 0.0, "Hf": 0.6, "Mg": 0.0, "Ba": 0.0}, "threshold_shift_V": -0.296, "largest_force_left_eV_per_angstrom": 0.115, "dopants": {"Ba": {"effective_coordination_number": 5.36, "oxygen_bond_angstrom": 2.748, "share_of_its_oxygens_on_Si": 0.64, "share_of_its_oxygens_on_Hf": 0.45}, "Mg": {"effective_coordination_number": 4.05, "oxygen_bond_angstrom": 2.004, "share_of_its_oxygens_on_Si": 0.62, "share_of_its_oxygens_on_Hf": 0.54}}, "Si_O_Si_bridges": 39, "oxygens_on_one_Si": 18, "O_O_bonds": 0}, "structure_from_the_learned_potentials": {"cell_angstrom": [10.5, 10.5, 28.0], "elements": "O O O Si O O Si Si O O O O O O Si O O Si Si O O O Si O O Si Si Si Si O O O Si Si O O O O O O O O O Si O Si O O O O O O Si Si Si O Si O Si O Si O O Si O Si Si O O O O O O O Hf O O O Hf O O O Hf O O O O Hf Hf Hf O Hf Hf Hf O Hf Hf O Hf O Hf Hf O O O Hf Hf O O O O O Hf O O O Hf O O O Hf Hf O Hf O Hf Hf O O O O O O O O O Hf O O O O O O O O Mg Mg Ba Mg O O O O Mg Mg Ba O Mg O O", "tags": "0010101110110011100001100000111101010111100011001100110001111111000011002121222112111212221121211121112122122111121222122221211111122211222212121111111111111111", "positions_angstrom": [[1.993, 1.491, 8.665], [4.124, 2.274, 7.268], [5.435, 4.893, 11.99], [9.264, 4.665, 5.744], [0.653, 8.56, 9.577], [5.684, 2.677, 5.237], [6.174, 10.163, 8.542], [6.91, 4.066, 15.553], [8.718, 9.517, 10.309], [8.797, 4.752, 7.298], [6.232, 8.968, 9.67], [1.026, 5.926, 9.69], [2.145, 7.383, 7.728], [10.11, 0.345, 8.42], [6.478, 3.786, 12.503], [0.414, 0.183, 11.035], [3.5, 3.242, 9.648], [0.971, 0.713, 7.658], [4.201, 2.12, 5.662], [4.209, 0.537, 5.3], [8.827, 8.846, 5.753], [5.934, 2.515, 11.56], [10.201, 9.851, 9.777], [0.707, 1.694, 6.375], [6.186, 9.282, 5.733], [2.077, 8.446, 6.495], [9.853, 7.606, 6.063], [4.667, 9.713, 6.121], [5.619, 1.0, 11.0], [7.186, 7.983, 11.966], [7.97, 4.142, 12.0], [6.602, 4.538, 8.936], [0.854, 7.152, 8.693], [9.15, 3.428, 11.134], [7.365, 2.613, 7.367], [7.968, 8.181, 15.235], [4.688, 10.034, 7.709], [6.655, 10.497, 11.766], [0.12, 7.986, 14.101], [2.713, 7.882, 14.188], [4.122, 0.54, 11.186], [10.065, 7.369, 7.69], [2.804, 2.816, 5.089], [7.881, 3.848, 8.285], [6.085, 1.034, 9.417], [1.863, 1.992, 13.845], [1.689, 9.894, 7.1], [1.978, 3.761, 7.366], [9.628, 6.69, 11.441], [7.188, 5.616, 15.139], [3.549, 8.567, 5.82], [7.71, 10.076, 7.757], [7.257, 9.189, 10.953], [0.408, 5.823, 11.23], [2.926, 2.761, 8.235], [8.186, 3.61, 5.071], [1.425, 3.113, 5.981], [9.209, 9.906, 13.031], [10.018, 0.658, 12.356], [2.395, 2.57, 12.503], [6.707, 7.143, 15.467], [9.2, 1.927, 11.795], [0.682, 10.258, 16.208], [1.402, 6.974, 13.794], [9.304, 6.249, 5.327], [7.235, 2.443, 5.745], [7.643, 9.903, 6.146], [7.726, 0.898, 5.454], [8.848, 3.324, 9.543], [0.053, 4.222, 11.396], [0.268, 4.088, 5.41], [0.856, 7.983, 5.512], [8.245, 4.798, 22.877], [1.343, 5.304, 18.71], [1.701, 3.045, 22.501], [0.323, 2.654, 17.37], [8.243, 1.298, 22.873], [0.229, 10.046, 21.116], [9.616, 8.295, 21.402], [10.347, 5.946, 16.707], [7.667, 1.795, 18.271], [0.227, 3.047, 21.114], [7.737, 9.893, 18.863], [4.579, 1.445, 19.318], [4.18, 5.136, 19.154], [2.952, 10.053, 20.918], [4.186, 8.198, 19.172], [1.702, 10.046, 22.503], [1.702, 6.544, 22.497], [6.952, 6.546, 22.505], [8.038, 5.941, 18.124], [6.253, 6.519, 18.828], [4.368, 8.298, 21.399], [4.661, 3.17, 18.217], [2.996, 8.298, 22.869], [9.434, 9.558, 15.13], [0.42, 9.787, 18.369], [8.488, 0.811, 15.243], [6.948, 3.045, 22.502], [0.483, 1.099, 13.588], [8.021, 3.81, 18.581], [1.446, 4.827, 16.398], [0.553, 1.297, 22.929], [9.697, 4.544, 19.361], [2.996, 4.795, 22.867], [9.615, 1.296, 21.402], [2.222, 1.613, 16.661], [5.804, 8.3, 22.929], [5.478, 3.045, 21.111], [6.124, 10.139, 17.692], [9.814, 0.834, 19.145], [1.639, 2.996, 15.143], [9.151, 1.569, 16.978], [2.954, 6.548, 20.913], [2.973, 6.147, 16.776], [5.48, 6.548, 21.115], [4.363, 1.295, 21.402], [0.555, 4.799, 22.927], [9.487, 8.426, 19.271], [8.203, 10.046, 20.918], [6.951, 10.046, 22.501], [9.614, 4.796, 21.402], [8.246, 8.296, 22.875], [10.056, 6.459, 18.533], [0.555, 8.293, 22.928], [2.843, 6.646, 18.739], [4.218, 10.137, 18.255], [2.131, 0.382, 18.316], [1.409, 5.601, 14.598], [9.034, 9.865, 17.247], [2.699, 3.355, 17.687], [8.202, 6.546, 20.919], [0.23, 6.545, 21.107], [5.803, 4.796, 22.926], [6.86, 8.246, 19.397], [1.256, 7.932, 18.429], [4.367, 4.796, 21.397], [5.802, 1.295, 22.928], [2.949, 3.042, 20.914], [2.994, 1.298, 22.877], [6.323, 4.358, 19.167], [8.2, 3.05, 20.917], [4.204, 1.488, 16.886], [5.482, 10.047, 21.109], [5.874, 7.07, 16.904], [8.977, 7.84, 12.732], [5.247, 4.005, 10.127], [4.647, 7.306, 12.132], [2.24, 9.53, 15.119], [3.644, 9.304, 16.486], [2.772, 0.861, 14.672], [6.542, 3.335, 14.098], [1.59, 6.471, 12.219], [1.15, 3.374, 19.174], [4.021, 7.479, 15.79], [5.733, 0.384, 15.082], [5.51, 7.659, 14.51], [2.685, 1.75, 10.836], [8.217, 3.477, 16.396], [5.675, 3.802, 16.565]]}, "structure_after_r2SCAN": {"cell_angstrom": [10.5, 10.5, 28.0], "elements": "O O O Si O O Si Si O O O O O O Si O O Si Si O O O Si O O Si Si Si Si O O O Si Si O O O O O O O O O Si O Si O O O O O O Si Si Si O Si O Si O Si O O Si O Si Si O O O O O O O Hf O O O Hf O O O Hf O O O O Hf Hf Hf O Hf Hf Hf O Hf Hf O Hf O Hf Hf O O O Hf Hf O O O O O Hf O O O Hf O O O Hf Hf O Hf O Hf Hf O O O O O O O O O Hf O O O O O O O O Mg Mg Ba Mg O O O O Mg Mg Ba O Mg O O", "tags": "0010101110110011100001100000111101010111100011001100110001111111000011002121222112111212221121211121112122122111121222122221211111122211222212121111111111111111", "positions_angstrom": [[1.993, 1.491, 8.665], [4.124, 2.274, 7.268], [5.446, 4.849, 11.932], [9.264, 4.665, 5.744], [0.685, 8.542, 9.584], [5.684, 2.677, 5.237], [6.18, 10.146, 8.525], [6.952, 3.989, 15.409], [8.733, 9.466, 10.244], [8.797, 4.752, 7.298], [6.236, 8.94, 9.636], [0.986, 5.855, 9.592], [2.145, 7.383, 7.728], [10.11, 0.345, 8.42], [6.487, 3.74, 12.434], [0.44, 0.176, 10.974], [3.512, 3.23, 9.636], [0.971, 0.713, 7.658], [4.201, 2.12, 5.662], [4.209, 0.537, 5.3], [8.827, 8.846, 5.753], [5.954, 2.474, 11.493], [10.216, 9.829, 9.751], [0.707, 1.694, 6.375], [6.186, 9.282, 5.733], [2.077, 8.446, 6.495], [9.853, 7.606, 6.063], [4.667, 9.713, 6.121], [5.645, 0.96, 10.96], [7.198, 7.926, 11.89], [7.984, 4.106, 11.956], [6.612, 4.557, 8.924], [0.854, 7.152, 8.693], [9.144, 3.374, 11.089], [7.365, 2.613, 7.367], [7.987, 8.064, 15.001], [4.688, 10.034, 7.709], [6.689, 10.46, 11.722], [0.16, 7.91, 13.943], [2.753, 7.806, 13.975], [4.154, 0.485, 11.156], [10.065, 7.369, 7.69], [2.804, 2.816, 5.089], [7.881, 3.848, 8.285], [6.102, 1.016, 9.386], [1.893, 1.96, 13.685], [1.689, 9.894, 7.1], [1.978, 3.761, 7.366], [9.588, 6.57, 11.333], [7.217, 5.522, 14.938], [3.549, 8.567, 5.82], [7.71, 10.076, 7.757], [7.283, 9.148, 10.907], [0.388, 5.73, 11.13], [2.926, 2.761, 8.235], [8.186, 3.61, 5.071], [1.425, 3.113, 5.981], [9.253, 9.832, 12.896], [10.015, 0.63, 12.276], [2.418, 2.556, 12.354], [6.716, 7.047, 15.248], [9.15, 1.86, 11.706], [0.702, 10.135, 16.007], [1.434, 6.907, 13.619], [9.304, 6.249, 5.327], [7.235, 2.443, 5.745], [7.643, 9.903, 6.146], [7.726, 0.898, 5.454], [8.851, 3.292, 9.501], [0.068, 4.13, 11.341], [0.268, 4.088, 5.41], [0.856, 7.983, 5.512], [8.206, 4.682, 22.637], [1.333, 5.192, 18.465], [1.661, 2.929, 22.261], [0.355, 2.53, 17.144], [8.203, 1.182, 22.633], [0.19, 9.93, 20.876], [9.576, 8.179, 21.162], [10.339, 5.84, 16.479], [7.652, 1.682, 18.068], [0.188, 2.931, 20.874], [7.73, 9.771, 18.63], [4.565, 1.311, 19.096], [4.16, 5.031, 18.925], [2.913, 9.937, 20.678], [4.172, 8.09, 18.937], [1.662, 9.93, 22.264], [1.662, 6.428, 22.257], [6.913, 6.429, 22.265], [8.014, 5.817, 17.92], [6.237, 6.412, 18.618], [4.328, 8.182, 21.16], [4.664, 3.065, 18.04], [2.956, 8.182, 22.63], [9.459, 9.457, 14.97], [0.43, 9.68, 18.152], [8.518, 0.718, 15.05], [6.909, 2.929, 22.262], [0.476, 1.125, 13.476], [7.974, 3.694, 18.408], [1.466, 4.738, 16.194], [0.513, 1.181, 22.69], [9.685, 4.418, 19.124], [2.956, 4.679, 22.628], [9.576, 1.18, 21.162], [2.264, 1.52, 16.466], [5.765, 8.184, 22.69], [5.438, 2.929, 20.872], [6.132, 10.023, 17.443], [9.816, 0.731, 18.916], [1.714, 2.956, 14.977], [9.154, 1.495, 16.773], [2.915, 6.431, 20.674], [2.992, 6.067, 16.557], [5.441, 6.432, 20.875], [4.323, 1.179, 21.162], [0.515, 4.683, 22.687], [9.464, 8.314, 19.035], [8.164, 9.93, 20.679], [6.911, 9.93, 22.262], [9.574, 4.68, 21.162], [8.206, 8.18, 22.635], [10.035, 6.338, 18.297], [0.515, 8.177, 22.688], [2.823, 6.546, 18.508], [4.235, 10.015, 18.026], [2.154, 0.26, 18.088], [1.433, 5.528, 14.404], [9.033, 9.761, 17.033], [2.719, 3.256, 17.501], [8.163, 6.43, 20.679], [0.19, 6.429, 20.868], [5.764, 4.68, 22.687], [6.835, 8.143, 19.18], [1.234, 7.817, 18.201], [4.327, 4.68, 21.158], [5.762, 1.179, 22.688], [2.909, 2.926, 20.675], [2.955, 1.182, 22.638], [6.314, 4.27, 19.05], [8.16, 2.934, 20.678], [4.248, 1.426, 16.67], [5.442, 9.931, 20.869], [5.892, 6.987, 16.683], [8.97, 7.709, 12.661], [5.259, 3.969, 10.084], [4.64, 7.256, 11.929], [2.256, 9.453, 14.898], [3.669, 9.234, 16.25], [2.783, 0.793, 14.472], [6.542, 3.222, 13.999], [1.59, 6.416, 12.046], [1.127, 3.265, 18.941], [4.047, 7.4, 15.581], [5.749, 0.278, 14.86], [5.524, 7.556, 14.287], [2.698, 1.664, 10.742], [8.264, 3.38, 16.212], [5.751, 3.769, 16.464]]}, "run_times": ["melt and quench of 2 cells with the learned potential PET-MAD, 64 runs (160 atoms): 1,922 to 4,741 s each on 4 vCPUs (AMD EPYC, Intel Xeon).", "r²SCAN relaxation, 128 runs (160 atoms): 96 to 1,049 s each on 16 vCPUs (AMD EPYC, Intel Xeon).", "HSE06 single point, 4 runs (160 atoms): 416 to 700 s each on 16 vCPUs (AMD EPYC, Intel Xeon)."]}